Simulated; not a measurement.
{"formula": "Ba2GaTeSe5", "space_group": "Cmc2_1", "property": "orbital make-up of the electronic states", "method": {"name": "r²SCAN+rVV10, with Löwdin's projections of the states", "program": "our DFT code", "known_error": "In our tests on 61 crystals, our DFT code and VASP agreed within 0.05 eV on a centre and 1 point on a share nine times in ten, but another choice of orbitals often changes a share by 10 to 60% of itself, and typically moves a centre by 0.1 eV, or by 0.3 for an early metal's d and 0.7 for a metal's p."}, "notes": ["Our DFT code projects the states on free atoms' orbitals, made orthogonal by Löwdin's method, and our own script averages over energy, so counts and shares are approximate.", "A shell's centre is the mean energy of the middle 80% of its filled states, over all its element's atoms, and its marks are the means around their 10% and 90% points. Its count includes its share of the bonds, so a formally empty shell has one too.", "Energies are from the Fermi level, and states are counted down to −17 eV. A shell may have gaps between its marks, so its centre is a mean and needn't be a level. Weight in a distant band can pull a mark far out, and the centre too.", "Densities of states are of both spins, and are converged to about 5%, except beside narrow peaks and in dips. Those at the Fermi level are averaged over about 0.1 eV, so beside a steep edge they take in its tail.", "The rest of the states lies in shells that aren't named, such as most elements' outer s, or in no orbital, as between the atoms. Most metals' empty p shells aren't projected on, so their neighbours' counts and shares take in part of that weight.", "The empty d shell of Ba is projected on for the shares, and not for the counts.", "The d shell of Ba is wide enough to take in part of the neighbours' states, so its weight at the Fermi level can be too high.", "These states are calculated without spin–orbit coupling, which would split Ba 5p, Se 4p and Te 5p."], "values": {"filled_shells": {"Ba 5p": {"electrons_per_atom": 6.0, "centre_eV": -13.41, "lower_mark_eV": -14.1, "upper_mark_eV": -12.5}, "Ga 4s": {"electrons_per_atom": 1.1, "centre_eV": -7.6, "lower_mark_eV": -13.8, "upper_mark_eV": -5.5}, "Ga 4p": {"electrons_per_atom": 1.8, "centre_eV": null, "lower_mark_eV": null, "upper_mark_eV": -2.7}, "Te 5s": {"electrons_per_atom": 1.9, "centre_eV": -11.99, "lower_mark_eV": -15.3, "upper_mark_eV": -4.8}, "Te 5p": {"electrons_per_atom": 3.4, "centre_eV": null, "lower_mark_eV": null, "upper_mark_eV": -1.1}, "Se 4p": {"electrons_per_atom": 4.8, "centre_eV": -2.87, "lower_mark_eV": -5.6, "upper_mark_eV": -1.6}}, "states_at_the_fermi_level_per_eV_per_atom": 0.065, "mean_states_per_eV_per_atom_in_ranges_from_the_fermi_level": {"−1.5 to 0 eV": 0.16, "−0.3 to 0 eV": 0.064, "0 to 0.3 eV": 0.083, "0 to 1.5 eV": 0.28}, "shares_at_the_fermi_level_percent": {"Te 5p": 43, "Se 4p": 35, "Ba 5d": 7, "Ga 4p": 2, "Ga 4s": 2, "Te 5s": 1, "the rest": 11}, "states_at_the_fermi_level_per_eV_per_atom_of_its_element": {"Ba 5d": 0.02, "Ga 4s": 0.01, "Ga 4p": 0.011, "Te 5s": 0.004, "Te 5p": 0.25, "Se 4p": 0.04}}, "structure": {"cell": {"a": 4.472, "b": 18.193, "c": 13.06}, "sites": [["Ba", "4a", 0, 0.1088, 0], ["Ba", "4a", 0, 0.1338, 0.3645], ["Ga", "4a", 0, 0.4399, 0.2736], ["Te", "4a", 0, 0.2093, 0.6512], ["Se", "4a", 0, 0.0363, 0.6774], ["Se", "4a", 0, 0.2915, 0.041], ["Se", "4a", 0, 0.3165, 0.3382], ["Se", "4a", 0, 0.351, 0.6803], ["Se", "4a", 0, 0.4864, 0.9242]], "relaxed_in": "r²SCAN+rVV10", "starting_structure": "a calculated one from the Alexandria database"}, "ground_state": {"method": "r²SCAN+rVV10", "program": "our DFT code", "energy_above_hull_meV_per_atom": 73, "magnetic_order": "none"}, "notes_on_the_results": {"notes": ["Part of Ga 4p lies far down, among the s bands, which pull its lower mark down to −13.7 eV, and can pull its centre too, which comes out at −6.35 eV, so neither is given as a value.", "Part of Te 5p lies far down, among the s bands, which pull its lower mark down to −9.5 eV, and can pull its centre too, which comes out at −4.64 eV, so neither is given as a value.", "Within 1.5 eV of the Fermi level the density of states, per eV and atom and averaged over about 0.1 eV, is highest (0.84) at the lower end of that range. Unaveraged, it is under 0.002, as in a gap or a very light band, from about −1.25 to −0.90 eV."]}, "run_times": {"this_property": ["Our DFT code, r²SCAN+rVV10 single point with density of states, 2 runs (18 atoms, 192 k-points, 1,125-point k-mesh for the density of states): 3.8 to 4.2 min each on 16 vCPUs (AMD EPYC).", "Of these, the runs added for the analysis of the shells (methods run: r²SCAN+rVV10) used 67 vCPU-minutes.", "Of these, the runs added for the analysis of the Fermi level (methods run: r²SCAN+rVV10) used 61 vCPU-minutes.", "A calculation may also rest on runs that weren't added for it."]}}